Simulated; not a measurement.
{"formula": "Sc8MgC5", "space_group": "C2/m", "property": "optical response and colour of a metal", "method": {"name": "r²SCAN", "program": "dft", "known_error": "In our tests on 21 metals, its reflectance near 633 nm missed the measured one by 4 percentage points in the median, but by 19 to 28 in copper, TiN and AuAl₂, and in an earlier test by 38 in VN."}, "notes": ["The spectrum is that of independent particles, without local fields or spin–orbit coupling. The free electrons' damping isn't calculated, but taken as 0.1 eV. The transitions between bands are smeared by 0.1 eV, and their lifetimes, which would smooth peaks and dips, are left out.", "A reflectance is a flat surface's at normal incidence, and the colour is that of its mirror reflection in daylight. They and ε are means over polarisations. The film is free-standing and has that mean ε, and the sunlight is AM1.5G. The sphere is far smaller than the wavelength, and a value for a range is a mean over photon energy.", "The lowest plasmon is taken as the first energy at which ε₁ rises through zero with an ε₂ under 2, or under 5 if that zero is sharp. The strongest peak of energy loss can lie far higher. Over 8 eV ε₁ often grazes zero, so the plasmon can be many eV wide, and another zero could have counted. Its energy hasn't been tested against measurement."], "values": {"unscreened_plasma_energy_of_free_electrons_eV": 1.37, "least_unscreened_plasma_energy_over_polarisations_eV": 0.79, "polarisation_of_plasmon_and_onset": "in the direction in which the crystal conducts best", "lowest_plasmon_eV": 12.29, "interband_onset_eV": null, "reflectance_percent": {"450 nm": 37, "550 nm": 39, "633 nm": 40, "650 nm": 42}, "permittivity_at_633_nm": {"ε1": 3.9, "ε2": 12}, "interband_ε2": {"0.5 eV": 22, "0.75 eV": 19, "1 eV": 13, "1.25 eV": 13, "1.5 eV": 14, "2 eV": 12, "3 eV": 8.5, "5 eV": 6.1}, "colour_CIELAB": {"L*": 69, "a*": 0, "b*": 2, "C*": 2}, "sunlight_absorbed_by_an_opaque_piece_percent": 58, "daylight_through_a_10_nm_film_percent": 38, "width_of_hyperbolic_range_eV": 0.0, "absorption_of_a_small_sphere_in_water_um2_per_um3": {"400 to 700 nm": 18, "700 to 1350 nm": 6.4}, "mean_interband_ε2_from_800_to_2500_nm": 16}, "structure": {"cell": {"a": 17.101, "b": 3.35, "c": 8.46, "beta": 103.5}, "sites": [["Sc", "4i", 0.0771, 0, 0.6406], ["Sc", "4i", 0.2668, 0, 0.351], ["Sc", "4i", 0.3257, 0, 0.0188], ["Sc", "4i", 0.4096, 0, 0.6611], ["Mg", "2a", 0, 0, 0], ["C", "2d", 0, 0.5, 0.5], ["C", "4i", 0.1614, 0, 0.4689], ["C", "4i", 0.2056, 0, 0.8329]], "relaxed_in": "r²SCAN", "starting_structure": "a calculated one from the Alexandria database"}, "ground_state": {"method": "r²SCAN", "program": "dft", "energy_above_hull_meV_per_atom": 26, "magnetic_order": "none"}, "notes_on_the_results": {"notes": ["The free electrons' plasma energy is 1.37 eV (1.9 along b, 1.2 along c and 0.8 perpendicular to the bc plane). The plasmon is given for light polarised in the direction in which the crystal conducts best. That polarisation's ε₁ first rises through zero at 0.82 eV, but with an ε₂ of 11 that is too damped to count as a plasmon. The lowest zero that is sharp, or has little loss, is the plasmon at 12.29 eV.", "For light polarised in the direction in which the crystal conducts best, the ε₂ of the transitions between bands is already over 1 at 0.3 eV, the lowest energy that is looked at, so no onset is given. A clear window, in which it stays under 1 just above the plasmon, is looked for only where the plasmon lies under 5 eV.", "At 633 nm, depending on the polarisation, the reflectance runs from 37 to 45%, a contrast of 7 points by the unrounded values.", "The absorption of a small sphere of it in water has no strong, clear peak between 0.5 and 5 eV, but rises to 52 μm² per μm³ by 5 eV. The sphere's plasmon needs ε₁ near −3.5 and a small ε₂.", "From 5.46 eV to 6.59 eV, ε₁ is negative for one polarisation and positive for another, and that is the widest of several such stretches. But to count as hyperbolic it has to be larger in size than ε₂ in both, and no such range is 0.05 eV wide. Within that stretch it comes nearest at 6.02 eV, where ε is −0.79 + 5.2i at 17° from c and 0.78 + 5.3i along b."]}, "run_times": {"this_property": ["r²SCAN single point with independent-particle optics (14 atoms, 320 k-points, 160-point k-mesh for the optics, 170 bands, k·p interpolation between the k-points): 51 s on 16 vCPUs (AMD EPYC)."]}}